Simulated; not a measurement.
{"formula": "Li3Ba6I14", "space_group": "P3", "property": "plasma frequency and Fermi velocity", "method": {"name": "r²SCAN+rVV10", "program": "The DFT code and BoltzTraP2 26.3.1", "known_error": "In our tests on 28 metals, its plasma frequencies missed the measured ones by 13% in the median and were mostly too high, most of all in the magnets Fe and FeSn, at 1.7 and 2.6 times the measured."}, "notes": ["BoltzTraP2 interpolated the bands from 362 irreducible k-points. The sums over the Fermi surface are at 300 K, without spin–orbit coupling. The plasma frequency is Drude's, unscreened. All electrons are taken to have one mean free path λ, which isn't calculated. Correlations that make electrons heavier are left out."], "caution": "Some of these results are doubtful; see the notes after them.", "values": {"plasma_frequency_eV": 0.76, "rms_fermi_velocity_1e5_m_per_s": 2.28, "resistivity_times_mean_free_path_1e-16_ohm_m2": 218, "lowest_plasma_frequency_eV": 0.36, "highest_plasma_frequency_eV": 1.21, "resistivity_times_mean_free_path_along_best_axis_1e-16_ohm_m2": 90.9, "resistivity_times_mean_free_path_along_worst_axis_1e-16_ohm_m2": 717}, "structure": {"cell": {"a": 12.366, "c": 6.85}, "sites": [["Li", "1a", 0, 0, 0], ["Li", "1b", "1/3", "2/3", 0.4947], ["Li", "1c", "2/3", "1/3", 0.1503], ["Ba", "3d", 0.0355, 0.4658, 0.9011], ["Ba", "3d", 0.2978, 0.1988, 0.4069], ["I", "1a", 0, 0, 0.613], ["I", "1b", "1/3", "2/3", 0.1082], ["I", "3d", 0.0817, 0.2355, 0.1319], ["I", "3d", 0.178, 0.7464, 0.6292], ["I", "3d", 0.428, 0.2487, 0.9064], ["I", "3d", 0.5141, 0.0946, 0.3904]], "relaxed_in": "r²SCAN+rVV10", "starting_structure": "a calculated one from the Alexandria database"}, "ground_state": {"method": "r²SCAN+rVV10", "program": "dft", "energy_above_hull_meV_per_atom": 31, "magnetic_order": "none"}, "notes_on_the_results": {"notes": ["The plasma frequency is 0.36 eV in the ab plane and 1.21 along c, with a root mean square of 0.76. On their own k-mesh, these sums have 0.17 states per eV and atom at the Fermi level.", "The resistivity times λ is 717 × 10⁻¹⁶ Ω m² in the ab plane and 90.9 along c, with a harmonic mean of 218.", "Its free electrons move almost only along one direction. Such a metal often opens a gap by a Peierls distortion, which needs a larger cell or less symmetry than the relaxation allows.", "The remaining notes are on the crystal's structure and ground state.", "The ground state's Fermi level lies about 0.3 eV above a gap of about 3.6 eV, with 1 electron between them for every 23 atoms. A functional without exact exchange, or a high symmetry, can spread out a carrier that the real crystal traps.", "In our runs, under 1% of the halogen-rich crystals that began from a measured structure were metals without moments. So the real crystal may distort, split its valences or take moments, and have a gap, though HSE06 seldom opened one in such a metal's own structure."]}, "run_times": {"this_property": ["r²SCAN+rVV10 single point with band energies, 7 runs (23 atoms, 72 k-points): from 91 s (bands at 22 k-points) to 14 min (bands at 320 k-points) on 16 vCPUs (Intel Xeon), summing to 37 min.", "BoltzTraP2, band interpolation and Boltzmann transport, 4 runs (23 atoms, 4 bands): from 3 s (22 irreducible k-points) to 3 s (362 irreducible k-points) on 4 vCPUs (AMD EPYC), summing to 12 s.", "Together these used 9.8 vCPU-hours."]}}